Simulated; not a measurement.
{"formula": "K2TiSi3O9", "space_group": "P6_3/m", "property": "band gap", "method": {"name": "HSE06, without phonons or spin–orbit coupling, but for the values that name the coupling", "program": "dft"}, "values": {"band_gap_eV": 5.18, "gap_type": "direct", "valence_top_at": "M", "conduction_bottom_at": "M", "least_direct_gap_eV": 5.18, "band_gap_with_spin_orbit_eV": 5.18}, "structure": {"cell": {"a": 6.772, "c": 9.965}, "sites": [["K", "4f", "1/3", "2/3", 0.0552], ["Ti", "2b", 0, 0, 0], ["Si", "6h", 0.3765, 0.126, 0.25], ["O", "6h", 0.4857, 0.4042, 0.25], ["O", "12i", 0.017, 0.7729, 0.6126]], "relaxed_in": "r²SCAN", "starting_structure": "a measured one from the Crystallography Open Database"}, "ground_state": {"method": "r²SCAN", "program": "dft", "energy_above_hull_meV_per_atom": 0, "band_gap_eV": 3.84, "magnetic_order": "none"}, "notes_on_the_results": {"notes": ["Spin–orbit coupling doesn't change the gap in r²SCAN on this structure, and so is taken not to change HSE06's."], "on_the_method": {"known_error": "In our tests on 35 oxides of early transition metals to which it gave over 4 eV, HSE06's gap was always wider than the measured one, mostly an edge of absorption, by 1.0 eV on average."}}, "run_times": {"this_property": ["HSE06 single point with band energies (30 atoms, 18 k-points, bands at 2 k-points): 27 s on 16 vCPUs (AMD EPYC).", "r²SCAN+SOC single point with band energies (30 atoms, 48 k-points, with a search for the band edges over many further k-points): 19 s on 16 vCPUs (AMD EPYC).", "Together these used 12 vCPU-minutes.", "Of these, the runs added for a study of the band edges with spin–orbit coupling (methods run: r²SCAN+SOC) used 5.1 vCPU-minutes.", "A calculation may also rest on runs that weren't added for it."]}}